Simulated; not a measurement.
{"formula": "Si2ON2", "space_group": "Cmc2_1", "property": "a dopant's or impurity's charge states, levels and formation energy", "of": {"defect": "interstitial Ti"}, "series": ["Guests between the atoms in Si2ON2 (Cmc2_1)", "Ti between the atoms in different crystals"], "results": {"r²SCAN": {"method": {"name": "r²SCAN supercell at one k-point, searched from several starting structures in PBEsol, with more supplied afterwards, corrected for its size, and set against HSE06's band edges, with the energies of the states that are stable or nearly so from a larger supercell of 160 atoms", "program": "VASP 6.6.1 for the supercells and the alignment of the band edges, and our DFT code for the host's permittivities, gap in HSE06 and competing phases, with our own scripts for the search, the relaxations and the size correction", "known_error": "As it's run here, against 10 measured levels of interstitials (all in Si or Ge), this method was 0.08 eV off on average, or 7% of the gap (18% at worst), where guessing mid-gap is 27% off. Any that it didn't find in the gap (2) count as at its edge. That passed our mark. The tests of the method as it's run here weren't blind: the calculation, and our rules for which values count, were refined after results on those cases had been seen, though nothing was fitted to them. Formation energies were checked only for 8 interstitial 3d metals in Si, and were 0.43 eV (16%) from measured ones on average, and mostly too low.", "formation_energies": "They are VASP's, all lowered by 0.12 eV, which is our DFT code's difference from it on single points at a charge of +2, each with its own elements. That is because VASP's PAW files here are lighter."}, "values": {"host_band_gap_in_HSE06_eV": 6.62, "stable_charges": [3, 2, 1, -1, -2, -3], "further_charges_may_be_stable": true, "transition_levels": [{"charges": "+3/+2", "above_valence_band_eV": 0.99, "below_conduction_band_eV": 5.63}, {"charges": "+2/+1", "above_valence_band_eV": 3.66, "below_conduction_band_eV": 2.96}, {"charges": "+1/-1", "above_valence_band_eV": 4.71, "below_conduction_band_eV": 1.9}, {"charges": "-1/-2", "above_valence_band_eV": 5.23, "below_conduction_band_eV": 1.39}, {"charges": "-2/-3", "above_valence_band_eV": 5.95, "below_conduction_band_eV": 0.67}], "formation_energy_with_fermi_level_at_valence_band_top_eV": {"+3": -3.64, "+2": -2.65, "+1": 1.01, "0": 5.77, "-1": 10.44, "-2": 15.66, "-3": 21.62}, "formation_energy_with_fermi_level_in_mid_gap_eV": 3.97, "growth_for_these_energies": {"favours_the_defect": "most", "chemical_potentials_from_elements_at_0_K_eV": {"Ti": -1.62}, "in_equilibrium_with": ["solid TiSi₂ from the Materials Project", "solid TiN from the Materials Project", "solid SiO₂ from the Materials Project"]}, "unpaired_electrons": {"+3": 1, "+2": 2, "+1": 3, "-1": 3, "-2": 0, "-3": 1}, "capture_of_a_carrier": {"charge_before": 1, "captures": "hole", "zero_phonon_line_eV": 3.66, "relaxation_energy_eV": 0.78, "mean_phonon_energy_meV": 79, "huang_rhys_factor": 9.8, "classical_barrier_to_nonradiative_capture_eV": 2.68, "emission_peak_if_radiative_eV": 2.88, "emission_width_at_300_K_eV": 0.61}}, "bader_charges": {"method": "Bader's partition of r²SCAN's density in our DFT code, on VASP's structures and spins, in units of e. They are usually much smaller than formal charges.", "doubt": "For this defect, or for many in silicon, our DFT code warned of the partition, or left some electrons in basins without a nucleus. So all these charges may be far off.", "by_the_cell's_charge": {"+3": {"guest": 1.96, "nearest_neighbours": [{"element": "O", "count": 3, "mean_charge": -1.62, "in_the_perfect_crystal": -1.7}, {"element": "N", "count": 2, "mean_charge": -2.32, "in_the_perfect_crystal": -2.41}]}, "+2": {"guest": 1.54, "nearest_neighbours": [{"element": "O", "count": 2, "mean_charge": -1.68, "in_the_perfect_crystal": -1.7}, {"element": "N", "count": 4, "mean_charge": -2.39, "in_the_perfect_crystal": -2.41}]}, "+1": {"guest": 1.04, "nearest_neighbours": [{"element": "O", "count": 2, "mean_charge": -1.71, "in_the_perfect_crystal": -1.7}, {"element": "N", "count": 4, "mean_charge": -2.43, "in_the_perfect_crystal": -2.41}]}, "−1": {"guest": 1.06, "nearest_neighbours": [{"element": "Si", "count": 2, "mean_charge": 2.35, "in_the_perfect_crystal": 3.26}, {"element": "O", "count": 1, "mean_charge": -1.71, "in_the_perfect_crystal": -1.7}, {"element": "N", "count": 3, "mean_charge": -2.39, "in_the_perfect_crystal": -2.41}]}, "−2": {"guest": 1.93, "nearest_neighbours": [{"element": "O", "count": 1, "mean_charge": -1.42, "in_the_perfect_crystal": -1.7}, {"element": "N", "count": 3, "mean_charge": -2.27, "in_the_perfect_crystal": -2.41}]}, "−3": {"guest": 1.75, "nearest_neighbours": [{"element": "O", "count": 1, "mean_charge": -1.46, "in_the_perfect_crystal": -1.7}, {"element": "N", "count": 3, "mean_charge": -2.33, "in_the_perfect_crystal": -2.41}]}}}, "second_code": {"method": "Our DFT code repeated the stable states in r²SCAN as single points on VASP's structures and spins, with its own PAW files and its own energies of the elements. It then searched each for a lower electronic state, with the spin free and the atoms held. The structures, the band edges, any change in a larger supercell and any hydrogen-like estimate are taken from the first calculation, so those aren't checked.", "levels_above_valence_band": {"(+3/+2)": {"VASP_eV": 0.99, "dft_eV": 1.04, "difference_as_percent_of_the_gap": 0.9}, "(+2/+1)": {"VASP_eV": 3.66, "dft_eV": 3.7, "difference_as_percent_of_the_gap": 0.6}, "(+1/−1)": {"VASP_eV": 4.71, "dft_eV": 4.72, "difference_as_percent_of_the_gap": 0.1}, "(−1/−2)": {"VASP_eV": 5.23, "dft_eV": 5.14, "difference_as_percent_of_the_gap": -1.3}, "(−2/−3)": {"VASP_eV": 5.95, "dft_eV": 5.92, "difference_as_percent_of_the_gap": -0.4}}, "formation_energy_from_the_elements_in_mid_gap": {"VASP_eV": 2.46, "dft_eV": 2.35, "difference_as_percent": -4.7}, "search_by_charge": {"+3": "It found no state more than 0.05 eV lower.", "+2": "It found no state more than 0.05 eV lower.", "+1": "It found no state more than 0.05 eV lower.", "−1": "It found no state more than 0.05 eV lower.", "−2": "It found no state more than 0.05 eV lower.", "−3": "It found no state more than 0.05 eV lower."}}, "g0w0": {"method": "Our DFT code ran G₀W₀ from r²SCAN, without spin–orbit coupling, on the host's own cell, with a k-mesh of 3×3×3, and on the defect's closed shells, with the supercell's 80 sites and one k-point. A closed shell's quasiparticle gives the level with the atoms held, and our own code corrects that for the cell's size, taking its charge as a point. VASP's energy of the relaxation that follows is added where an electron leaves, and subtracted where one arrives. A level that takes several electrons at once is the mean of its steps. These levels weren't converged in the cell's size or checked against measurements, and a d or f level can depend strongly on the functional from which G₀W₀ starts.", "host's_gap_eV": 7.62, "levels": {"(−2/−3)": {"r²SCAN's_level_as_percent_of_HSE06's_gap": 90, "G₀W₀'s_level_above_its_valence_band_eV": 6.49, "as_percent_of_its_gap": 85, "steps": [{"from_charge": -2, "to_charge": -3, "G₀W₀'s_level_with_the_atoms_held_eV": 7.2, "r²SCAN's_relaxation_energy_eV": 0.65, "change_in_a_larger_supercell_eV": -0.06}]}}}}, "HSE06": {"method": {"name": "HSE06 supercell at one k-point, with the atoms relaxed from where r²SCAN left them after a search in PBEsol, and also from where the other hybrid did, and from the structures that were supplied afterwards, and corrected for its size, with r²SCAN's changes of energy in a larger supercell of 160 atoms", "program": "Our DFT code, after the semilocal runs in VASP 6.6.1, with our own scripts for the search, the relaxations and the size correction", "known_error": "As it's run here, against 9 measured levels of interstitials (all in Si or Ge), this method was 0.13 eV off on average, or 12% of the gap (28% at worst), where guessing mid-gap is 26% off. Any that it didn't find in the gap (2) count as at its edge. That missed our pass mark, since it lacked over a fifth of the levels. It gave no value for 1 more. The tests of the method as it's run here weren't blind: the calculation, and our rules for which values count, were refined after results on those cases had been seen, though nothing was fitted to them."}, "values": {"host_band_gap_eV": 6.6, "stable_charges": [3, 2, 1, 0, -1, -2, -3], "transition_levels": [{"charges": "+3/+2", "above_valence_band_eV": 0.8, "below_conduction_band_eV": 5.8}, {"charges": "+2/+1", "above_valence_band_eV": 3.75, "below_conduction_band_eV": 2.84}, {"charges": "+1/0", "above_valence_band_eV": 4.71, "below_conduction_band_eV": 1.89}, {"charges": "0/-1", "above_valence_band_eV": 4.76, "below_conduction_band_eV": 1.83}, {"charges": "-1/-2", "above_valence_band_eV": 5.22, "below_conduction_band_eV": 1.38}, {"charges": "-2/-3", "above_valence_band_eV": 5.63, "below_conduction_band_eV": 0.96}], "capture_of_a_carrier": {"charge_before": 1, "captures": "hole", "zero_phonon_line_eV": 3.75, "relaxation_energy_eV": 0.8, "mean_phonon_energy_meV": 81, "huang_rhys_factor": 9.9, "classical_barrier_to_nonradiative_capture_eV": 2.71, "emission_peak_if_radiative_eV": 2.95, "emission_width_at_300_K_eV": 0.63}}}, "DD-RSH-CAM": {"method": {"name": "DD-RSH-CAM supercell at one k-point, with the atoms relaxed from where r²SCAN left them after a search in PBEsol, and also from where the other hybrid did, and from the structures that were supplied afterwards, and corrected for its size, with r²SCAN's changes of energy in a larger supercell of 160 atoms", "program": "Our DFT code, after the semilocal runs in VASP 6.6.1, with our own scripts for the search, the relaxations and the size correction", "known_error": "As it's run here, against 9 measured levels of interstitials (all in Si or Ge), this method was 0.23 eV off on average, or 20% of the gap (54% at worst), and mostly too high, where guessing mid-gap is 26% off. Any that it didn't find in the gap (2) count as at its edge. That missed our pass mark, since it lacked over a fifth of the levels. It gave no value for 1 more. The tests of the method as it's run here weren't blind: the calculation, and our rules for which values count, were refined after results on those cases had been seen, though nothing was fitted to them."}, "values": {"host_band_gap_eV": 8.13, "stable_charges": [3, 2, 1, -1, -2, -3], "further_charges_may_be_stable": true, "transition_levels": [{"charges": "+3/+2", "above_valence_band_eV": 1.39, "below_conduction_band_eV": 6.74}, {"charges": "+2/+1", "above_valence_band_eV": 4.97, "below_conduction_band_eV": 3.15}, {"charges": "+1/-1", "above_valence_band_eV": 6.08, "below_conduction_band_eV": 2.05}, {"charges": "-1/-2", "above_valence_band_eV": 6.38, "below_conduction_band_eV": 1.75}, {"charges": "-2/-3", "above_valence_band_eV": 6.44, "below_conduction_band_eV": 1.69}], "capture_of_a_carrier": {"charge_before": 1, "captures": "hole", "zero_phonon_line_eV": 4.97, "relaxation_energy_eV": 0.82, "mean_phonon_energy_meV": 82, "huang_rhys_factor": 9.9, "classical_barrier_to_nonradiative_capture_eV": 5.3, "emission_peak_if_radiative_eV": 4.16, "emission_width_at_300_K_eV": 0.64}}}}, "agreement": "The functionals r²SCAN, HSE06 and DD-RSH-CAM agree that this defect can turn positive (a donor level) or negative (an acceptor level), but not on its charges: in r²SCAN and DD-RSH-CAM it is stable at a charge of +3, +2, +1, −1, −2 and −3; in HSE06 at +3, +2, +1, 0, −1, −2 and −3. A level counts here however deep it is, and needn't dope the crystal. Further charges may be stable in r²SCAN and DD-RSH-CAM. Of the levels that can be compared, (−2/−3) differs most: r²SCAN, HSE06 and DD-RSH-CAM put it 90%, 85% and 79% of the way up their gaps, and differ by 11% of the gap. These results aren't independent: they share the structures that were supplied, the hybrids otherwise start from r²SCAN's structures and spins, or from each other's, and try no other charge, and r²SCAN takes HSE06's band edges.", "formation_energy_from_the_elements_in_mid_gap": {"about": "The guest comes from its element at 0 K, and any atom that it replaces returns to its own, so no compound limits their chemical potentials. The Fermi level is in the middle of HSE06's gap, and each method has its own lowest charge there. The elements have r²SCAN's structures and magnetic orders in each method, but for weak moments and moves worth under 0.05 eV, and any change that r²SCAN found in a larger supercell is added in each, unless the notes on HSE06 say otherwise. Unless it's noted otherwise, the r²SCAN and rev-vdW-DF2 values are VASP's, shifted by our DFT code's difference from it on single points in r²SCAN. The HSE06 value comes from the same code and supercells as its levels, with no dispersion forces. The rev-vdW-DF2 value comes from single points in VASP on r²SCAN's structures and spins, at each charge within 0.5 eV of the lowest in r²SCAN. HSE06's and rev-vdW-DF2's formation energies haven't been checked against measurements. HSE06's value rests on elemental Ti, and a hybrid is poorly suited to a metal with partly filled d bands.", "r²SCAN": {"program": "VASP, shifted towards our DFT code", "charge": 2, "energy_eV": 2.35}, "HSE06": {"program": "our DFT code", "charge": 2, "energy_eV": 2.07, "by_charge_with_fermi_level_at_valence_band_top_eV": {"+3": -5.32, "+2": -4.53, "+1": -0.78, "0": 3.94, "−1": 8.7, "−2": 13.92, "−3": 19.55}}, "rev-vdW-DF2": {"program": "VASP, shifted towards our DFT code", "charge": 2, "energy_eV": 2.77}, "agreement": {"on_the_sign": "they agree", "spread_eV": 0.7, "spread_as_percent_of_the_mean_size": 29}}, "explaining_quantities": {"about": "These are for the first supercell, and the charges that came out stable, except those whose energy is only an estimate. Each functional relaxes from the last one's structure, and stops once it's predicted to gain under 8 meV more (16 in r²SCAN, after its first step), so distances may be a few hundredths of an Å off its own minimum, or still the last one's. One k-point can split bonds that should be equal, by as much as 6% for a soft centre in a narrow gap, and so a splitting of that size doesn't show a real distortion. A guest's move off its site may be false too. Orbitals are Kohn–Sham ones at the supercell's one k-point, which misses the band edges, and count from that functional's own valence-band top with no correction for the cell's charge, so they aren't transition levels. The nearest atoms needn't all be bonded.", "host_band_edges_on_r²SCAN's_structure_with_the_mean_potentials_aligned": {"r²SCAN": {"valence_band_top_eV": 0.0, "conduction_band_bottom_eV": 5.63}, "HSE06": {"valence_band_top_eV": -0.72, "conduction_band_bottom_eV": 5.9}}, "host_static_permittivity_in_r²SCAN_principal_values": [5.4, 6.1, 6.5], "r²SCAN": {"moments_and_shares": "within VASP's atomic spheres", "by_charge": {"+3": {"nearest_atoms_Å": {"O": [2.07, 2.11, 2.37], "N": [2.29, 2.29]}, "largest_move_of_a_host_atom_Å": 0.36, "the_cell's_moment_μB": 1, "moment_on_the_guest_μB": 0.95, "highest_filled_orbital": {"eV": 0.11, "percent_on_the_guest": 90}, "lowest_empty_orbital": {"eV": 1.52, "percent_on_the_guest": 91}}, "+2": {"nearest_atoms_Å": {"O": [2.18, 2.18], "N": [2.36, 2.36, 2.64, 2.65]}, "largest_move_of_a_host_atom_Å": 0.17, "the_cell's_moment_μB": 2, "moment_on_the_guest_μB": 1.69, "highest_filled_orbital": {"eV": 2.07, "percent_on_the_guest": 94}, "lowest_empty_orbital": {"eV": 3.61, "percent_on_the_guest": 90}}, "+1": {"nearest_atoms_Å": {"O": [2.23, 2.26], "N": [2.41, 2.42, 2.67, 2.72], "Si": [2.78]}, "largest_move_of_a_host_atom_Å": 0.11, "the_cell's_moment_μB": 3, "moment_on_the_guest_μB": 2.16, "highest_filled_orbital": {"eV": 3.95, "percent_on_the_guest": 88}, "lowest_empty_orbital": {"eV": 5.55, "percent_on_the_guest": 76}}, "-1": {"nearest_atoms_Å": {"N": [2.28, 2.31, 2.7], "O": [2.36], "Si": [2.48, 2.51]}, "largest_move_of_a_host_atom_Å": 1.19, "the_cell's_moment_μB": 3, "moment_on_the_guest_μB": 1.91, "highest_filled_orbital": {"eV": 3.71, "percent_on_the_guest": 92}, "lowest_empty_orbital": {"eV": 4.93, "percent_on_the_guest": 60}}, "-2": {"no_atom_moved_in_this_functional": true, "nearest_atoms_Å": {"O": [1.81], "N": [1.94, 1.96, 2.14]}, "largest_move_of_a_host_atom_Å": 2.59, "the_cell's_moment_μB": 0, "highest_filled_orbital": {"eV": 2.12, "percent_on_the_guest": 22}, "lowest_empty_orbital": {"eV": 4.07, "percent_on_the_guest": 81}}, "-3": {"nearest_atoms_Å": {"O": [1.82], "N": [1.99, 2.02, 2.2]}, "largest_move_of_a_host_atom_Å": 2.62, "the_cell's_moment_μB": 1, "moment_on_the_guest_μB": 0.75, "highest_filled_orbital": {"eV": 3.93, "percent_on_the_guest": 80}, "lowest_empty_orbital": {"eV": 5.09, "percent_on_the_guest": 86}}}}, "HSE06": {"moments_and_shares": "Hirshfeld's and Voronoi's, in our DFT code", "by_charge": {"+3": {"nearest_atoms_Å": {"O": [2.06, 2.1, 2.37], "N": [2.27, 2.28]}, "largest_move_of_a_host_atom_Å": 0.36, "the_cell's_moment_μB": 1, "moment_on_the_guest_μB": 0.93, "highest_filled_orbital": {"eV": -0.3, "percent_on_the_guest": 0}, "lowest_empty_orbital": {"eV": 2.95, "percent_on_the_guest": 80}}, "+2": {"nearest_atoms_Å": {"O": [2.17, 2.18], "N": [2.36, 2.36, 2.64, 2.65]}, "largest_move_of_a_host_atom_Å": 0.17, "the_cell's_moment_μB": 2, "moment_on_the_guest_μB": 1.72, "highest_filled_orbital": {"eV": 1.7, "percent_on_the_guest": 84}, "lowest_empty_orbital": {"eV": 5.18, "percent_on_the_guest": 72}}, "+1": {"nearest_atoms_Å": {"O": [2.24, 2.24], "N": [2.4, 2.41, 2.66, 2.72], "Si": [2.75, 2.77]}, "largest_move_of_a_host_atom_Å": 0.1, "the_cell's_moment_μB": 3, "moment_on_the_guest_μB": 2.29, "highest_filled_orbital": {"eV": 4.05, "percent_on_the_guest": 74}, "lowest_empty_orbital": {"eV": 6.68, "percent_on_the_guest": 38}}, "0": {"nearest_atoms_Å": {"N": [2.19, 2.19], "O": [2.27, 2.34], "Si": [2.67, 2.68]}, "largest_move_of_a_host_atom_Å": 1.09, "the_cell's_moment_μB": 2, "moment_on_the_guest_μB": 1.63, "highest_filled_orbital": {"eV": 2.54, "percent_on_the_guest": 80}, "lowest_empty_orbital": {"eV": 5.74, "percent_on_the_guest": 64}}, "-1": {"nearest_atoms_Å": {"N": [2.27, 2.3, 2.71], "O": [2.36], "Si": [2.49, 2.51]}, "largest_move_of_a_host_atom_Å": 1.19, "the_cell's_moment_μB": 3, "moment_on_the_guest_μB": 2.04, "highest_filled_orbital": {"eV": 3.7, "percent_on_the_guest": 57}, "lowest_empty_orbital": {"eV": 5.99, "percent_on_the_guest": 33}}, "-2": {"nearest_atoms_Å": {"O": [1.78], "N": [1.93, 1.95, 2.13]}, "largest_move_of_a_host_atom_Å": 2.59, "the_cell's_moment_μB": 0, "highest_filled_orbital": {"eV": 2.46, "percent_on_the_guest": 12}, "lowest_empty_orbital": {"eV": 5.18, "percent_on_the_guest": 56}}, "-3": {"nearest_atoms_Å": {"O": [1.81], "N": [1.98, 2.02, 2.19]}, "largest_move_of_a_host_atom_Å": 2.63, "the_cell's_moment_μB": 1, "moment_on_the_guest_μB": 0.78, "highest_filled_orbital": {"eV": 3.73, "percent_on_the_guest": 53}, "lowest_empty_orbital": {"eV": 6.33, "percent_on_the_guest": 59}}}}, "DD-RSH-CAM": {"moments_and_shares": "Hirshfeld's and Voronoi's, in our DFT code", "by_charge": {"+3": {"nearest_atoms_Å": {"O": [2.08, 2.08, 2.44], "N": [2.29, 2.29]}, "largest_move_of_a_host_atom_Å": 0.37, "the_cell's_moment_μB": 1, "moment_on_the_guest_μB": 0.94, "highest_filled_orbital": {"eV": -0.31, "percent_on_the_guest": 0}, "lowest_empty_orbital": {"eV": 4.95, "percent_on_the_guest": 79}}, "+2": {"nearest_atoms_Å": {"O": [2.18, 2.18], "N": [2.4, 2.4, 2.6, 2.61]}, "largest_move_of_a_host_atom_Å": 0.17, "the_cell's_moment_μB": 2, "moment_on_the_guest_μB": 1.75, "highest_filled_orbital": {"eV": 0.84, "percent_on_the_guest": 84}, "lowest_empty_orbital": {"eV": 7.42, "percent_on_the_guest": 59}}, "+1": {"nearest_atoms_Å": {"O": [2.23, 2.28], "N": [2.43, 2.44, 2.62, 2.67], "Si": [2.75, 2.77]}, "largest_move_of_a_host_atom_Å": 0.1, "the_cell's_moment_μB": 3, "moment_on_the_guest_μB": 2.36, "highest_filled_orbital": {"eV": 4.16, "percent_on_the_guest": 78}, "lowest_empty_orbital": {"eV": 8.44, "percent_on_the_guest": 7}}, "-1": {"nearest_atoms_Å": {"N": [2.3, 2.33, 2.68, 2.86], "O": [2.39], "Si": [2.49, 2.51]}, "largest_move_of_a_host_atom_Å": 1.22, "the_cell's_moment_μB": 3, "moment_on_the_guest_μB": 2.11, "highest_filled_orbital": {"eV": 4.08, "percent_on_the_guest": 58}, "lowest_empty_orbital": {"eV": 7.9, "percent_on_the_guest": 26}}, "-2": {"nearest_atoms_Å": {"O": [1.8], "N": [1.97, 2.01, 2.19]}, "largest_move_of_a_host_atom_Å": 2.43, "the_cell's_moment_μB": 0, "moment_on_the_guest_μB": 0.52, "highest_filled_orbital": {"eV": 4.0, "percent_on_the_guest": 15}, "lowest_empty_orbital": {"eV": 7.56, "percent_on_the_guest": 23}}, "-3": {"nearest_atoms_Å": {"O": [1.81], "N": [1.99, 2.03, 2.19]}, "largest_move_of_a_host_atom_Å": 2.64, "the_cell's_moment_μB": 1, "moment_on_the_guest_μB": 0.84, "highest_filled_orbital": {"eV": 3.54, "percent_on_the_guest": 24}, "lowest_empty_orbital": {"eV": 8.17, "percent_on_the_guest": 25}}}}}, "structure": {"host": {"relaxed_in": "r²SCAN", "relaxed_by": "our DFT code", "cell": {"a": 8.885, "b": 5.501, "c": 4.856}, "sites": [["Si", "8b", 0.1768, 0.1507, 0], ["O", "4a", 0, 0.2111, 0.0515], ["N", "8b", 0.2182, 0.1241, 0.6551]], "starting_structure": "a measured one from the Crystallography Open Database"}, "defect_in_r²SCAN": {"supercell_vectors_Å": [[8.885, -5.501, 0.0], [-8.885, -5.501, 0.0], [0.0, -5.501, -9.712]], "the_16_nearest_atoms_from_the_guest_by_charge_Å": {"+3": [["O", 0.0, -2.05, -0.22], ["O", 0.0, 0.76, 1.97], ["N", 1.85, 1.31, 0.3], ["N", -1.85, 1.31, 0.3], ["O", 0.0, 0.83, -2.22], ["N", 2.38, -1.3, 0.39], ["N", -2.38, -1.3, 0.39], ["Si", 1.64, 1.23, 2.06], ["Si", -1.64, 1.23, 2.06], ["Si", 2.95, 0.14, -0.42], ["Si", -2.95, 0.14, -0.42], ["Si", 1.61, -2.63, -0.42], ["Si", -1.61, -2.63, -0.42], ["O", 0.0, 3.17, -0.11], ["N", 2.52, -0.03, -2.06], ["N", -2.52, -0.03, -2.06]], "+2": [["O", 0.0, -2.14, -0.43], ["O", 0.0, 0.95, 1.96], ["N", -1.86, 1.44, 0.16], ["N", 1.86, 1.44, 0.16], ["N", -2.34, -1.21, 0.21], ["N", 2.35, -1.21, 0.21], ["O", 0.0, 0.93, -2.6], ["Si", -1.63, 1.36, 1.9], ["Si", 1.63, 1.36, 1.9], ["Si", -2.9, 0.24, -0.59], ["Si", 2.91, 0.24, -0.59], ["Si", -1.6, -2.55, -0.6], ["Si", 1.61, -2.55, -0.6], ["O", 0.0, 3.33, -0.3], ["N", -2.52, 0.09, -2.24], ["N", 2.52, 0.08, -2.24]], "+1": [["O", 0.02, -2.16, -0.57], ["O", 0.01, 1.16, 1.94], ["N", -1.87, 1.51, 0.04], ["N", 1.89, 1.5, 0.04], ["N", -2.39, -1.2, 0.06], ["N", 2.44, -1.21, 0.05], ["Si", -1.6, 1.43, 1.76], ["Si", 1.63, 1.42, 1.76], ["Si", -2.85, 0.29, -0.72], ["Si", 2.89, 0.28, -0.72], ["Si", -1.59, -2.51, -0.74], ["O", 0.01, 1.01, -2.9], ["Si", 1.63, -2.51, -0.74], ["O", 0.02, 3.42, -0.44], ["N", -2.5, 0.14, -2.39], ["N", 2.53, 0.14, -2.39]], "-1": [["N", 1.85, 1.33, 0.03], ["N", -1.93, 1.27, 0.04], ["O", -0.09, -2.3, -0.49], ["Si", 1.12, 1.1, 1.91], ["Si", -1.27, 1.06, 1.89], ["N", 2.33, -1.37, 0.09], ["Si", 2.82, 0.13, -0.68], ["O", -0.06, 0.78, -2.82], ["N", -2.56, -1.44, 0.08], ["Si", -2.94, 0.09, -0.67], ["Si", 1.52, -2.68, -0.68], ["Si", -1.69, -2.71, -0.68], ["Si", 1.5, 2.84, -0.68], ["O", -0.07, 3.25, -0.48], ["Si", -1.62, 2.8, -0.68], ["O", -0.08, 1.03, 3.16]], "-2": [["O", -1.44, 1.07, -0.2], ["N", 0.74, -0.35, -1.76], ["N", 1.37, 1.1, 0.86], ["N", 0.71, -1.8, 0.93], ["Si", -1.22, -2.08, 0.43], ["Si", -2.71, -0.03, -0.06], ["Si", 1.66, 2.55, 0.04], ["Si", 1.68, 0.89, -2.41], ["Si", 0.39, -1.85, -2.47], ["N", 1.26, 2.39, -1.63], ["Si", 1.81, 0.96, 2.47], ["Si", 0.47, -1.82, 2.63], ["Si", 1.69, -2.9, 0.06], ["N", 0.97, -0.3, 3.28], ["N", -3.1, -0.27, -1.76], ["O", -1.19, -2.22, -2.58]], "-3": [["O", -1.46, 1.06, -0.24], ["N", 1.49, 1.02, 0.83], ["N", 0.81, -0.45, -1.8], ["N", 0.69, -1.9, 0.88], ["Si", -1.22, -2.18, 0.41], ["Si", -2.65, -0.13, -0.05], ["Si", 1.72, 2.46, 0.0], ["Si", 1.72, 0.8, -2.44], ["N", 1.27, 2.29, -1.67], ["Si", 0.44, -1.92, -2.48], ["Si", 1.86, 0.87, 2.44], ["Si", 0.47, -1.89, 2.58], ["N", 1.02, -0.39, 3.24], ["Si", 1.69, -2.98, 0.03], ["N", -3.07, -0.36, -1.77], ["O", -1.13, -2.29, -2.62]]}}}, "notes": {"on all the methods": ["Charges from +4 to −4 were calculated, in a supercell of 80 atoms whose images lie 10.4 Å apart. There, at one mean-value k-point, away from Γ, VASP relaxed 169 defect structures with PBEsol, and then, with r²SCAN, the best at each charge that the defect held. A relaxation stops, often at its first step in the second functional, once it is predicted to gain under 4 meV more in the first or 8 meV in the second (16 after its first step), and that gain is counted. One that runs out of steps may have up to 50 meV left. The size correction (after Kumagai and Oba) uses a static permittivity of 5.4 to 6.5 by axis. Of the structures in PBEsol, 84 began from random places, at charges of +3, +2, +1, 0, −1, −2 and −3. Where PBEsol left other forms near the best there, the lowest few were relaxed in r²SCAN too. Last, 15 in PBEsol began from the best structure of a nearby charge. That stage, with its finds carried to nearby charges, lowered the first supercell's own state by 0.41 eV at −1, 1.23 eV at −2, 0.32 eV at −3 and 0.41 eV at −4. Since the first supercell's size can decide between close structures, one more of them, at a charge of +1, was relaxed in r²SCAN in a larger one too. No clearly lower state came of that. After all that, two more structures were supplied, since other runs of ours suggested a lower state or a further stable charge. At −2 and −3 there were two that we had reached by relaxations, at this charge or others, from a starting structure with the guest in a host atom's place and that atom beside it. Each was relaxed in r²SCAN in the first supercell and, if it was sound there, in the larger one, which decides. That lowered r²SCAN's own state by 0.12 eV at −2 and 0.64 eV at −3. Each form that we had reached so was also tried in PBEsol at any nearby charge where it seemed promising, and only the best were supplied.", "But for what was supplied, only its likeliest places and some random ones were calculated, so a lower one may have been missed.", "A guest that takes a host atom's site, and leaves that atom between the others, can count as this defect too, but the search often misses such forms. The values aren't compared with those of the two as separate defects, which may cost less.", "At a charge of −2 and −3 it has in effect taken one Si's site in the first supercell, so the atom without a site is the host's.", "Only the nearest neighbours are listed, so longer bonds may be left out.", "Every value leaves out spin–orbit coupling, which in r²SCAN hardly changes the host's gap.", "The host was relaxed with its symmetry kept. On a coarser k-mesh that both codes took, VASP's gap with the supercell's PAW files differs from our DFT code's in HSE06 by +0.005 eV (+0.1%), and in DD-RSH-CAM by +0.015 eV (+0.2%).", "DD-RSH-CAM's share of exact exchange comes from the electronic permittivity in r²SCAN, and wasn't made self-consistent. Fitted to the screening in the random-phase approximation on r²SCAN's bands, its inverse range is 1.41 Å⁻¹.", "The search can still miss a lower structure. In 91 settled defects of a random sample, twelve further random starting structures at each charge that they held lowered the least energy at some Fermi level by over 0.1 eV in 11, in r²SCAN's first supercell. The median of those falls was 0.4 eV (17% of the gap), and the largest 1.9 eV. Counting unstable charges too, 27 of 424 states fell by over 0.1 eV. This record's values include no such further random structures.", "At a charge of −1, −3 and −4, the stage with random starts replaced the search's earlier state, for a gain of under 0.5 eV. That earlier state didn't go on to any larger supercell or hybrid, where it could be the lower. ", "To scale any error here, 0.1 eV is 1.5% of this crystal's gap in HSE06. The tests and other runs of ours that the methods' notes cite mostly used earlier builds of the programs."], "on r²SCAN": ["Aligned by the mean electrostatic potential, HSE06's valence-band top lies 0.72 eV below r²SCAN's, and its conduction-band bottom 0.27 eV above r²SCAN's, whose gap is 5.63 eV with the supercell's settings. Unless it is said below, a deep level stays put while those edges move, so its depth changes by that edge's shift.", "With r²SCAN, VASP also relaxed the states that are stable or nearly so in a larger supercell, of 160 atoms whose images lie 13.2 Å apart, and corrected them likewise. That changed their energies by −0.02 eV at +3, +0.02 eV at +2, +0.01 eV at +1, +0.10 eV at 0, +0.03 eV at −1, +0.08 eV at −2 and +0.03 eV at −3. The results include those changes, while the structures and the relaxation that follows a capture are the first cell's. Any other charge takes the change of the nearest one that was repeated. Counting from the valence-band top, the first cell alone gave (+3/+2) at 0.94 eV; (+2/+1) at 3.67 eV; (+1/0) at 4.68 eV; (0/−1) at 4.73 eV; (−1/−2) at 5.18 eV; (−2/−3) at 6.01 eV.", "The level (+1/−1) takes more than one electron at once, but there the charge 0 lies 0.05 eV higher, so near that a negative U isn't shown.", "At a charge of +3, with one unpaired electron and 91% of the atoms' spin on one Ti, it has 3 O at 2.07 to 2.37 Å and 2 N at 2.29 Å. At a charge of +2, with two unpaired electrons and 96% of the atoms' spin on one Ti, it has 2 O at 2.18 Å and 4 N at 2.36 to 2.65 Å. At a charge of +1, with three unpaired electrons and 94% of the atoms' spin on one Ti, it has 2 O at 2.23 to 2.26 Å and 4 N at 2.41 to 2.72 Å. At a charge of −1, with three unpaired electrons and 88% of the atoms' spin on one Ti, it has 3 N at 2.28 to 2.70 Å, 1 O at 2.36 Å and 2 Si at 2.48 to 2.51 Å, and one O atom has moved 1.2 Å away from it. At a charge of −2, it has 1 O at 1.81 Å and 3 N at 1.94 to 2.14 Å, and one Si atom has moved 2.6 Å away from it.", "From its element at 0 K, whatever else that would form, it costs 1.62 eV less.", "At a charge of +1 the defect can capture a hole from the valence-band top, which frees 3.66 eV. The atoms then move, by 1.7 amu^½ Å in mass-weighted distance, and give 0.78 eV to phonons, so the emission peaks at 2.88 eV. Of that relaxation, 0.31 eV is the correction for the cell's size, mostly for the ions' polarisation beyond it. The motion and its forces are only those within the cell. By the forces that set off that motion, the phonons' mean energy is 79 meV, and so the Huang–Rhys factor is 9.8. That makes the band 0.58 eV wide at half its height in the cold, and 0.61 eV at 300 K. The two states' parabolas cross 2.7 eV up, which is the classical barrier to capture without light. Any error in HSE06's gap passes into these energies. Stiff modes rule the phonons' mean energy, so the Huang–Rhys factor is a lower bound. This isn't the light of a transition within Ti's own d or f shells, which wasn't calculated. The hole is taken from its band's edge, though by this method it first traps itself in this crystal, by 0.26 eV, which would lower the zero-phonon line by as much. In our tests of an earlier version of this method in GaN, emission peaks were 0.15 to 0.9 eV too low, or 4 to 26% of its gap.", "Where Ti has a partly filled d or f shell, its levels are less sure, since r²SCAN misplaces such a shell.", "With the Fermi level at the valence-band top, the formation energy is −2.46 eV at a charge of +4 and 29.33 eV at −4. By these runs those charges are never stable, and in a larger cell the defect may not keep them.", "N₂ and O₂ are taken as no richer than at 1000 K and 1 bar, and all else is at 0 K. With the Fermi level less than 1.32 eV above the valence-band top its energy is below zero, so it would form until it had pushed the Fermi level back.", "The size correction reaches 3.4 eV in the first supercell, so the energy at a charge of +3, +2 and −3 is less sure. Its structure at a charge of −3 isn't described here, and may differ by bonds that are broken or made. HSE06 often makes so wide a gap too narrow, by a few tenths of an eV or, in the widest, by over 2 eV, so levels may lie further from one edge or both than is given, and one just inside the true gap may be missed. The edges' error also passes into the formation energies of charged states, and of those with a shallow or localised carrier.", "The chemical potentials rest on energies at 0 K in r²SCAN, by our DFT code, of the elements, the host and any competing phases, each relaxed within its symmetry and searched for lower magnetic states in small cells. Those phases were picked from lists of known and predicted crystals by earlier calculations and learned potentials' estimates, so one may have been missed. Unmeasured cells that seem to be only the host with a little of the guest weren't counted."], "on HSE06": ["Our DFT code then relaxed the perfect cell and 13 of the defect's structures in HSE06, on the same lattice. The perfect cell's atoms hardly moved. The valence-band top and the gap of 6.60 eV are HSE06's by our DFT code for the crystal's own cell, whose atoms were relaxed likewise, but on a k-mesh and with its symmetry kept. That narrowed the gap by 0.02 eV.", "At each structure's end our DFT code searched for a lower electronic state, with the net spin free. The atoms were held in that search, so it can miss a state that is lower only once they have moved. For the states that count it found none more than 0.03 eV lower.", "At a charge of −2 the defect was also relaxed from the structure and spin that it has in DD-RSH-CAM, which gave no clearly lower state that it holds tightly. Last, this hybrid relaxed the defect straight from each supplied structure. At −2 and −3 that gave the state that counts, whose gain on relaxing is from there.", "With r²SCAN, VASP also relaxed the states that are stable or nearly so in a larger supercell, of 160 atoms whose images lie 13.2 Å apart, and corrected them likewise. That changed their energies by −0.02 eV at +3, +0.02 eV at +2, +0.01 eV at +1, +0.10 eV at 0, +0.03 eV at −1, +0.08 eV at −2 and +0.03 eV at −3. HSE06 wasn't run in that cell, and its energies at those charges are given the same changes. Any other charge takes the change of the nearest one that was repeated.", "As the Fermi level rises through the gap, the defect's charge goes from +3 to +2, then +1, then 0, then −1, then −2, then −3. (+3/+2) lies 0.80 eV above the valence-band top and 5.80 eV below the conduction-band bottom. (+2/+1) lies 3.75 eV above the valence-band top and 2.84 eV below the conduction-band bottom. (+1/0) lies 4.71 eV above the valence-band top and 1.89 eV below the conduction-band bottom. (0/−1) lies 4.76 eV above the valence-band top and 1.83 eV below the conduction-band bottom. (−1/−2) lies 5.22 eV above the valence-band top and 1.38 eV below the conduction-band bottom. (−2/−3) lies 5.63 eV above the valence-band top and 0.96 eV below the conduction-band bottom.", "Counting from the valence-band top, the study from r²SCAN's energies, in HSE06's gap of 6.62 eV on r²SCAN's structure, has (+3/+2) at 0.99 eV; (+2/+1) at 3.66 eV; (+1/−1) at 4.71 eV; (−1/−2) at 5.23 eV; (−2/−3) at 5.95 eV.", "At a charge of +3, with one unpaired electron and 91% of the atoms' spin on one Ti, it has 3 O at 2.06 to 2.37 Å and 2 N at 2.27 Å. At a charge of +2, with two unpaired electrons and 86% of the atoms' spin on one Ti, it has 2 O at 2.17 Å and 4 N at 2.36 to 2.65 Å. At a charge of +1, with three unpaired electrons and 76% of the atoms' spin on one Ti, it has 2 O at 2.24 Å and 4 N at 2.40 to 2.72 Å. At a charge of 0, with two unpaired electrons and 81% of the atoms' spin on one Ti, it has 2 N at 2.19 Å and 2 O at 2.27 to 2.34 Å, and one O atom has moved 1.1 Å away from it. At a charge of −1, with three unpaired electrons and 68% of the atoms' spin on one Ti, it has 3 N at 2.27 to 2.71 Å, 1 O at 2.36 Å and 2 Si at 2.49 to 2.51 Å, and one O atom has moved 1.2 Å away from it.", "The defect's own relaxation in HSE06 gained 0.05 eV at +4, 0.01 eV at +3, 0.01 eV at +2, 0.01 eV at +1, 0.01 eV at 0, 0.02 eV at −1, 0.02 eV at −2, 0.02 eV at −3 and 0.03 eV at −4.", "At a charge of +1 the defect can capture a hole from the valence-band top, which frees 3.75 eV. The atoms then move, by 1.8 amu^½ Å in mass-weighted distance, and give 0.80 eV to phonons, so the emission peaks at 2.95 eV. Of that relaxation, 0.32 eV is the correction for the cell's size, mostly for the ions' polarisation beyond it. The motion and its forces are only those within the cell. By the forces that set off that motion, the phonons' mean energy is 81 meV, and so the Huang–Rhys factor is 9.9. That makes the band 0.60 eV wide at half its height in the cold, and 0.63 eV at 300 K. The two states' parabolas cross 2.7 eV up, which is the classical barrier to capture without light. Any error in HSE06's gap passes into these energies. Stiff modes rule the phonons' mean energy, so the Huang–Rhys factor is a lower bound. This isn't the light of a transition within Ti's own d or f shells, which wasn't calculated. This hybrid's light, as it's calculated here, wasn't checked against measurement.", "Where Ti has a partly filled d or f shell, its levels are less sure, since its starting structures and spins come mostly from semilocal functionals, and a hybrid too can misplace such a shell.", "The charge 0 is stable by only 0.02 eV, which is within this method's error, so it may not be stable at all. HSE06 often makes so wide a gap too narrow, by a few tenths of an eV or, in the widest, by over 2 eV, so levels may lie further from one edge or both than is given, and one just inside the true gap may be missed."], "on DD-RSH-CAM": ["Our DFT code then relaxed the perfect cell and 13 of the defect's structures in DD-RSH-CAM, on the same lattice. The perfect cell's atoms moved by up to 0.09 Å, which gained 0.27 eV, and the defect's structures were given the same moves beforehand. The valence-band top and the gap of 8.13 eV are DD-RSH-CAM's by our DFT code for the crystal's own cell, whose atoms were relaxed likewise, but on a k-mesh and with its symmetry kept. That narrowed the gap by 0.09 eV. DD-RSH-CAM's share of exact exchange falls from 100% at short range to 31% at long range, which is the inverse of the crystal's electronic permittivity, and is half way between at 0.3 Å.", "At each structure's end our DFT code searched for a lower electronic state, with the net spin free. The atoms were held in that search, so it can miss a state that is lower only once they have moved. At a charge of −2 the state that counts is that search's, with opposed moments and no net spin, and lies 0.07 eV below the state with no net spin from which the search began, which is part of its gain on relaxing.", "At a charge of −2 the defect was also relaxed from the structure and spin that it has in HSE06, which gave no clearly lower state that it holds tightly. Last, this hybrid relaxed the defect straight from each supplied structure. At −3 that gave the state that counts, whose gain on relaxing is from there. At −2 that gave no clearly lower state that is counted.", "With r²SCAN, VASP also relaxed the states that are stable or nearly so in a larger supercell, of 160 atoms whose images lie 13.2 Å apart, and corrected them likewise. That changed their energies by −0.02 eV at +3, +0.02 eV at +2, +0.01 eV at +1, +0.10 eV at 0, +0.03 eV at −1, +0.08 eV at −2 and +0.03 eV at −3. DD-RSH-CAM wasn't run in that cell, and its energies at those charges are given the same changes. Any other charge takes the change of the nearest one that was repeated. But the hybrid's state takes −0.01 eV at −2 instead, which is r²SCAN's change for another of its structures or spins.", "As the Fermi level rises through the gap, the defect's charge goes from +3 to +2, then +1, then −1, then −2, then −3. (+3/+2) lies 1.39 eV above the valence-band top and 6.74 eV below the conduction-band bottom. (+2/+1) lies 4.97 eV above the valence-band top and 3.15 eV below the conduction-band bottom. (+1/−1) lies 6.08 eV above the valence-band top and 2.05 eV below the conduction-band bottom. It takes more than one electron at once, but there the charge 0 lies 0.01 eV higher, so near that a negative U isn't shown. (−1/−2) lies 6.38 eV above the valence-band top and 1.75 eV below the conduction-band bottom. (−2/−3) lies 6.44 eV above the valence-band top and 1.69 eV below the conduction-band bottom.", "Counting from the valence-band top, the study from r²SCAN's energies, in HSE06's gap of 6.6 eV, has (+3/+2) at 0.99 eV; (+2/+1) at 3.66 eV; (+1/−1) at 4.71 eV; (−1/−2) at 5.23 eV; (−2/−3) at 5.95 eV. That puts (+3/+2) 5.63 eV, (+2/+1) 2.96 eV, (+1/−1) 1.90 eV, (−1/−2) 1.39 eV and (−2/−3) 0.67 eV below HSE06's conduction-band bottom.", "At a charge of +3, with one unpaired electron and 92% of the atoms' spin on one Ti, it has 3 O at 2.08 to 2.44 Å and 2 N at 2.29 Å. At a charge of +2, with two unpaired electrons and 88% of the atoms' spin on one Ti, it has 2 O at 2.18 Å and 4 N at 2.40 to 2.61 Å. At a charge of +1, with three unpaired electrons and 79% of the atoms' spin on one Ti, it has 2 O at 2.23 to 2.28 Å and 4 N at 2.43 to 2.67 Å. At a charge of −1, with three unpaired electrons and 70% of the atoms' spin on one Ti, it has 3 N at 2.30 to 2.68 Å, 1 O at 2.39 Å and 2 Si at 2.49 to 2.51 Å, and one O atom has moved 1.2 Å away from it. At a charge of −2, it has 1 O at 1.80 Å and 3 N at 1.97 to 2.19 Å, and one Si atom has moved 2.4 Å away from it.", "The defect's own relaxation in DD-RSH-CAM gained 0.23 eV at +4, 0.08 eV at +3, 0.04 eV at +2, 0.03 eV at +1, 0.08 eV at 0, 0.07 eV at −1, 0.17 eV at −2, 0.10 eV at −3 and 0.13 eV at −4.", "At a charge of +1 the defect can capture a hole from the valence-band top, which frees 4.97 eV. The atoms then move, by 1.9 amu^½ Å in mass-weighted distance, and give 0.82 eV to phonons, so the emission peaks at 4.16 eV. Of that relaxation, 0.32 eV is the correction for the cell's size, mostly for the ions' polarisation beyond it. The motion and its forces are only those within the cell. By the forces that set off that motion, the phonons' mean energy is 82 meV, and so the Huang–Rhys factor is 9.9. That makes the band 0.61 eV wide at half its height in the cold, and 0.64 eV at 300 K. The two states' parabolas cross 5.3 eV up, which is the classical barrier to capture without light. Any error in DD-RSH-CAM's gap passes into these energies. Stiff modes rule the phonons' mean energy, so the Huang–Rhys factor is a lower bound. This isn't the light of a transition within Ti's own d or f shells, which wasn't calculated. This hybrid's light, as it's calculated here, wasn't checked against measurement.", "Where Ti has a partly filled d or f shell, its levels are less sure, since its starting structures and spins come mostly from semilocal functionals, and a hybrid too can misplace such a shell.", "The charge −2 is stable by only 0.03 eV, which is within this method's error, so it may not be stable at all. In our tests on oxides of Zn, Cd or main-group metals, DD-RSH-CAM's gap was usually wider than the measured one, in nine of them by 0.7 eV on average. So this gap may be too wide, and levels may lie nearer one edge or both than is given."]}, "run_times": ["HSE06 single point, with a search for lower states, in our DFT code, 2 runs (80 to 81 atoms): 199 to 427 s each on 8 vCPUs (AMD EPYC, Intel Xeon).", "HSE06 relaxation, with a search for lower states, in our DFT code, 12 runs (80 to 81 atoms): 94 to 1,039 s each on 8 vCPUs (AMD EPYC, Intel Xeon).", "HSE06 band edges of the host in our DFT code (10 atoms): 11 s on 16 vCPUs (AMD EPYC).", "HSE06 relaxation of the host's own cell in our DFT code (10 atoms): 100 s on 8 vCPUs (Intel Xeon).", "HSE06 band edges of the host in our DFT code (10 atoms): 27 s on 8 vCPUs (Intel Xeon).", "DD-RSH-CAM single point, with a search for lower states, in our DFT code, 2 runs (80 to 81 atoms): 254 to 655 s each on 8 vCPUs (AMD EPYC).", "DD-RSH-CAM relaxation, with a search for lower states, in our DFT code, 12 runs (80 to 81 atoms): 207 to 3,771 s each on 8 vCPUs (AMD EPYC, Intel Xeon).", "DD-RSH-CAM band edges of the host in our DFT code (10 atoms): 16 s on 16 vCPUs (AMD EPYC).", "DD-RSH-CAM relaxation of the host's own cell in our DFT code (10 atoms): 52 s on 8 vCPUs (AMD EPYC).", "DD-RSH-CAM band edges of the host in our DFT code (10 atoms): 79 s on 8 vCPUs (Intel Xeon).", "HSE06 relaxation, with a search for lower states, in our DFT code, 2 runs (81 atoms): 18 to 29 s each on one H100.", "DD-RSH-CAM relaxation, with a search for lower states, in our DFT code, 2 runs (81 atoms): 29 to 52 s each on one H100.", "HSE06 single point of a reference in our DFT code (2 atoms): 37 s on 8 vCPUs (AMD EPYC).", "r²SCAN single point, with a search for lower states, in our DFT code, 7 runs (80 to 81 atoms): 37 to 211 s each on 8 vCPUs (AMD EPYC, AMD EPYC 9755, Intel Xeon).", "r²SCAN single point of a reference in our DFT code (2 atoms): 6 s on 8 vCPUs (AMD EPYC).", "G₀W₀ of the host in our DFT code (10 atoms): 10 s on 16 vCPUs (AMD EPYC).", "G₀W₀ of a doped supercell in our DFT code (81 atoms): 111 s on 16 vCPUs (AMD EPYC 9755)."]}